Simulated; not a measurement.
{"formula": "Dy2Zn(SO4)2(TeO3)2", "space_group": "P-1", "property": "large polarons", "method": {"name": "r²SCAN, by Fröhlich's model and Feynman's solution of it, from the band masses, the Born charges and the vibrations at Γ", "program": "our DFT code", "known_error": "In our tests on six simple semiconductors and halides, the electrons' coupling lay within 20% of the value that follows from measurements in five (listed by Devreese, arXiv:cond-mat/0004497) and was half of it in CuCl (whose measured phonon we took from memory), and holes, edges of d or f bands and compounds of Pb, Bi or Po weren't tested; none of those tests used our PAW files with 4f in the core."}, "notes": ["Spin–orbit coupling is left out. Where an edge is made of the levels of Te, other than s levels, it can change that carrier's mass severalfold, and the other values change with the mass.", "With 4f held in the core, the band edges are those of the other electrons, and the real crystal may have a 4f level between them.", "Masses are in electron masses, at the polar phonons' energy from each band edge, and α is the Fröhlich coupling. The model leaves out short-range forces, which can trap a carrier whatever its α.", "Here k is in the reciprocal vectors of the cell that is given.", "The remaining notes are on the crystal's structure and ground state.", "Dy is calculated as trivalent, with its 4f electrons held in the core, so their moment and levels are left out. Its PAW file is pslibrary's, regenerated with an added f projector that was set by agreement with VASP.", "The gap in r²SCAN is usually too narrow, but the 4f levels that are left out, above all Pr's and Tb's, can really lie inside a wide gap, and make the real one narrower still.", "The ground state's values with spin–orbit coupling are our DFT code's without it, plus the changes that VASP finds in r²SCAN, since our DFT code can't add it with our PAW files that hold 4f electrons in the core."], "structure": {"cell": {"a": 5.246, "b": 7.798, "c": 8.077, "alpha": 64.27, "beta": 73.23, "gamma": 85.52}, "sites": [["Dy", "2i", 0.0782, 0.2515, 0.5175], ["Zn", "1a", 0, 0, 0], ["Te", "2i", 0.4843, 0.7264, 0.1616], ["S", "2i", 0.2394, 0.7534, 0.7491], ["O", "2i", 0.1079, 0.5911, 0.7524], ["O", "2i", 0.1323, 0.7705, 0.9302], ["O", "2i", 0.1784, 0.924, 0.587], ["O", "2i", 0.2491, 0.5601, 0.395], ["O", "2i", 0.2489, 0.9231, 0.1676], ["O", "2i", 0.2789, 0.1937, 0.7473], ["O", "2i", 0.4708, 0.2675, 0.2861]], "relaxed_in": "r²SCAN", "starting_structure": "a calculated one from the Materials Project"}, "values": {"electron_frohlich_coupling": 5.45, "electron_polaron_binding_meV": 324, "electron_polaron_mass_m_e": null, "hole_frohlich_coupling": 7.92, "hole_polaron_binding_meV": null, "hole_polaron_mass_m_e": null, "mean_longitudinal_polar_phonon_meV": 55}, "ground_state": {"method": "r²SCAN", "program": "our DFT code", "energy_above_hull_meV_per_atom": 0, "magnetic_order_without_4f_moments": "none"}, "notes_on_the_results": {"notes": ["ε∞ is 3.31 and ε₀ is 9.15, and 1/ε∞ − 1/ε₀, as a mean over directions, is 0.193. The longitudinal polar modes that screen most lie between 27 and 147 meV. One mean stands for them only roughly.", "Electrons, at the zone-boundary point k = (0.5, −0.5, 0): the conductivity mass is 2.6, and α uses ⟨√m⟩² = 2.9. Summed over the polar modes, α is 5.45, and with a mean phonon of 55 meV the length √(ħ/2mω) is 4.9 Å. The polaron is bound by 324 meV, and its mass is 18. With the band's anisotropy, the coupling adds to the polaron's mass, to first order, as α = 6.97 would in a round band. By direction and band, the masses run from about 1.1 to 9.1 or more, so one mass stands for them only roughly. The polaron's mass counts as no value, since at so strong a coupling it rises steeply with any error in α, and the carrier may trap itself.", "Holes, at the zone-boundary point k = (0, 0, 0.5): the conductivity mass is 4.9, and α uses ⟨√m⟩² = 6.1. Summed over the polar modes, α is 7.92, and with a mean phonon of 54 meV the length √(ħ/2mω) is 3.4 Å. The polaron is bound by 520 meV, and its mass is 320. With the band's anisotropy, the coupling adds to the polaron's mass, to first order, as α = 12.09 would in a round band. By direction and band, the masses run from about 1.5 to 22 or more, so one mass stands for them only roughly. The polaron's binding and mass count as no value, since so strongly coupled a carrier may well trap itself and hop, which a large polaron's model doesn't describe. Many carriers would lie further from the edge than the band was followed, so the conductivity mass and the polaron's mass are rough.", "Each band within 0.12 eV of an edge is calculated out to 0.4 Å⁻¹ from it, and interpolated smoothly between the calculated directions. The conductivity mass is from the carriers' mean squared speed in those bands, by Boltzmann's weights. Their kT is set to two fifths of the phonons' energy, so that a parabolic band's current would be carried at that energy.", "For the coupling and the range of masses, a band is taken as a parabola in each direction, which understates α and the polaron's mass where it flattens further out. Where it doesn't reach the phonons' energy, the parabola is fitted where it comes nearest to that, and is rough. In the coupling, a split-off band counts by its Boltzmann factor at 300 K, or is left out if it's over 0.04 eV away and flat in some direction. A polaron's mass is the conductivity mass times the factor that Feynman's whole solution gives for the ellipsoid that best fits its band."]}, "run_times": {"this_property": ["Our DFT code, r²SCAN DFPT Γ-point phonons, permittivity and Born charges with their ground state (21 atoms, 45 k-points): 15 min on 16 vCPUs (AMD EPYC).", "Our DFT code, r²SCAN single point with band energies, 2 runs (21 atoms, 45 k-points, bands at 189 k-points): 15 to 18 s each on 16 vCPUs (AMD EPYC).", "Together these used 4.1 vCPU-hours."]}}